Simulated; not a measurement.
{"formula": "MgPt7Sn2P2", "space_group": "I4/mmm", "property": "Bader charges", "method": {"name": "r²SCAN, with Bader's analysis of the density", "program": "our DFT code", "known_error": "In our tests on over 100 crystals, our DFT code's and VASP's mean charges of an element differed by 0.01 e in the median, and by about 0.3 e at most, in perchlorates, where our DFT code's match a calculation with all the electrons."}, "notes": ["Sites are numbered by element in the order of the structure's list, and are given only where an element's atoms differ by 0.05 e or more.", "A Bader charge is not an oxidation state: in a salt it's usually smaller, and in an alloy it also counts how the atoms share the space.", "Our own script averages the atoms' charges, and gives any maximum of the density on a bond between two like atoms of a non-metal or metalloid to those atoms.", "Electrons between the atoms, as in an electride, count as an atom's unless the density has a maximum there.", "The values leave out spin–orbit coupling."], "structure": {"cell": {"a": 3.858, "c": 29.507}, "sites": [["Mg", "2a", 0, 0, 0], ["Pt", "2b", 0, 0, 0.5], ["Pt", "4e", 0, 0, 0.3065], ["Pt", "8g", 0, 0.5, 0.0708], ["Sn", "4e", 0, 0, 0.2121], ["P", "4e", 0, 0, 0.3846]], "relaxed_in": "r²SCAN", "starting_structure": "a calculated one from the Alexandria database"}, "values": {"mean_charges_e": {"Mg": 1.67, "Pt": -0.57, "Sn": 0.83, "P": 0.34}, "charges_of_unlike_sites_e": {"Pt1": -0.75, "Pt2": -0.87, "Pt3": -0.38}, "mean_basin_volumes_Å3": {"Mg": 5.0, "Pt": 20.5, "Sn": 20.5, "P": 15.0}}, "ground_state": {"method": "r²SCAN", "program": "our DFT code", "energy_above_hull_meV_per_atom": 60, "magnetic_order": "none"}, "run_times": {"this_property": ["Our DFT code, r²SCAN single point with Bader charges (12 atoms, 400 k-points): 38 s on 4 vCPUs (AMD EPYC)."]}}